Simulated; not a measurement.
{"reaction": "[Ag(H₂O)₄]⁺ + NH₂OH ⇌ [Ag(NH₂OH)(H₂O)₂]⁺ + 2 H₂O", "what": "Binding of NH₂OH, to give Ag(I) with 1 × hydroxylamine, at a net charge of +1", "ligand": {"name": "hydroxylamine", "as_a_neutral_molecule": "NH₂OH", "SMILES_without_its_movable_protons,_and_with_its_donors_numbered": "[NH2:1][O-:2]"}, "about": "An equilibrium in water at 25 °C and infinite dilution, of the sort that decides what wet etches, cleans and polishes dissolve and keep in solution. A complex here has one central atom, and is given in its lowest form found, with whatever number of bound waters that has. Ions and ligands are crossed to fill series, so many of these species would really precipitate, polymerise or react further, or form too slowly to be seen, and none of that is considered.", "series": ["Binding of NH₂OH, to give M(I) with 1 × hydroxylamine, at a net charge of +1", "Binding of L, with a charge of 0, to give Ag(I) with 1 × L, at a net charge of +1", "Binding of NH₂OH, to give Ag(I) with n × hydroxylamine, at a net charge of +1"], "method": {"solvent": "There are two models of the water, both inside a continuum. The fuller one gives each solute 12 explicit outer waters, beyond any that are bound to its centre. The other has no outer waters. The continuum has no hydrogen bonds, and hydrates small or highly charged ions too weakly, so without outer waters a reaction that neutralises charge is often too favourable by many powers of ten.", "structures": "The learned potential OrbMol-v2, with a cheap continuum and corrections from DFT, searched the number of bound waters, the donors, the protons' places, the shape and the conformation. The lowest forms were then relaxed in B3LYP-D4 by PySCF, in C-PCM water with SMD's radii, with def2-SVP on H to F, def2-TZVP on heavier atoms (less the main groups' f functions), and diffuse functions on N, chalcogens and halogens. They were ranked by their free energy in ωB97M-V, the main method, less 8 kJ/mol for each bound water, which is our estimate of its gain from outer waters. The lowest was given outer waters, as were any close second and any likely form with one or two more bound waters, which may last only among outer ones. The lowest of those was then taken, by that method and the potential's vibrations, or by DFT's own where those were in doubt. It's used in every method. The model with no outer waters uses the form from which that cluster was begun, which needn't be its own lowest. Except under its clusters, a species is described below as it is with no outer waters.", "outer_waters": "The learned potential searched about 250 arrangements of the outer waters on that form, and B3LYP-D4 relaxed the whole of the likeliest cluster in which the solute keeps its protons and ligands. Its vibrations are from one-sided differences of DFT's forces, less the potential's estimate of their anharmonic error. A solute X has the chemical potential of X(H₂O)₁₂, less that of (H₂O)₁₂ at a twelfth of the liquid's concentration. One minimum so stands for the liquid's many arrangements. Bound waters may come off as it relaxes, which leaves more than 12 outer ones, and those further ones are subtracted at water's own chemical potential. The solute's conformation isn't searched again among the waters, so it may keep an inner hydrogen bond that they would really open. A free ligand, or an ion with only water's ligands, usually has the mean of two or three independent searches. Any CCSD(T) value with outer waters is ωB97M-V's, plus what CCSD(T) changes in the reaction without them, in which each proton is for this counted as H₃O⁺ less H₂O. There is none if a species has another form among the waters.", "free_energies": "All methods share the terms for nuclear motion: a rigid rotor with B3LYP-D4's unscaled harmonic vibrations, from differences of its forces, with Grimme's free-rotor entropy for modes under about 100 cm⁻¹. Small imaginary wavenumbers, which waters' nearly free turns often give, count as real. The terms include the spin's multiplicity and the symmetry number, which for a complex and its clusters is that of its donors on the nearest ideal polyhedron, halved if it's chiral and its ligand isn't. A linear complex has the whole molecule's, if that is larger. Other forms, conformers and orbital degeneracy aren't counted. Solutes are at 1 mol/L, and water is the pure liquid.", "energies": "Final energies are single points by PySCF, in the def2-TZVPD basis with density fitting, in SMD's continuum of water at 25 °C, with SMD18's radii for Br and I and at least 2 Å for each metal. Elements past Kr have def2's scalar-relativistic core potentials, and there is no other relativity, no spin–orbit coupling and no counterpoise correction. The second continuum is C-PCM, with 1.2 times the van der Waals radii (1.32 Å for H, and at least 2.4 Å for metals) and no surface tensions. The values in a vacuum are on the same structures. There most ions with two or more negative charges don't bind their last electrons, which only the basis holds in. CCSD(T) is a composite estimate of its basis limit in a vacuum, with ωB97M-V's solvation energy added: Hartree–Fock in quadruple zeta, MP2's correlation extrapolated from triple and quadruple zeta (both by PySCF), and Psi4's DLPNO-CCSD(T) less its local MP2 in triple zeta, with its normal cut-offs, but for a tight one on pairs and looser ones on triples. The bases are jun-cc-pV(n+d)Z for H, B to F and Al to Cl, cc-pwCVnZ for the d block, and aug-cc-pwCVnZ less its highest diffuse shell for the heavier p block, with core potentials from Cu on. The d block's outer cores and the heavier p block's d shells are correlated, and other cores are frozen. On 14 small reactions of ours, the local approximation was 0.014 eV (0.6% of their mean size) from canonical CCSD(T) on average, and at most 0.04 eV (3%), and bound every complex a little too weakly.", "water": "With outer waters, a water molecule's chemical potential is the step from (H₂O)₁₂ to (H₂O)₁₃, by the means of about 16 searches of each. Without them, it's that of one molecule in the continuum, at 55.34 mol/L.", "properties": "Charges, spins and Wiberg's bond orders are of ωB97M-V's orbitals in SMD, in intrinsic atomic orbitals that are built on the free atoms' Hartree–Fock orbitals. The frontier levels are that calculation's too, where the lowest empty one is often a diffuse state, and the dipole is about the centre of mass.", "tests": "Of 464 species that were searched again with twice the starts, 13 came out over 14 kJ/mol lower with outer waters, which is 2.5 powers of ten in a constant, and 13 as much higher. The largest fall was 25 kJ/mol. Of 925 searches of outer waters on ions that had several, 1 ended over 25 kJ/mol above their middle one, or the lower of two. Such a stray is left out, but wouldn't be noticed in a complex with a ligand, which nearly always has only one. In 189 reactions with no outer waters, ωB97M-V/def2-QZVPPD was 2.9 kJ/mol from the main method on average (4.2% of their free energies' mean size). In 189 reactions with no outer waters, ωB97M-V by Psi4 was 0.9 kJ/mol from the main method on average (1.3% of their free energies' mean size).", "runs": "The runs below include those on rival forms, whose warnings needn't apply to the forms that are used."}, "doubts": ["Some of these results are doubtful; see the notes after them."], "results": [{"model": "with 12 outer waters", "equation": "[Ag(H₂O)₄]⁺ + NH₂OH ⇌ [Ag(NH₂OH)(H₂O)₂]⁺ + 2 H₂O", "known_error": "Against 553 binding constants that were measured, or follow from measured constants, ωB97M-V's values with 12 outer waters were 2.5 powers of ten off on average (50% of their mean size), with a mean error of +1.8. The other methods' average misses were: PBE0-D3(BJ) 3.3, r²SCAN-D4 2.9, CCSD(T) 2.5 (on 131). Between like-charged cases that differ only in the ion or the ligand, the 2741 changes were off by 67% of their measured mean size, and 92% of the 1754 of a power of ten or more had the right sign. Within one oxidation state, the 2708 changes were off by 67% of their measured mean size, and 92% of the 1736 of a power of ten or more had the right sign. The check of ωB97M-V, whose marks were 2 powers of ten, 50% and 85%, was missed. For the 270 with a ligand that we class, like this one, as binding by one donor, the mean error was +0.3, with a standard deviation of 1.9. For the 8 with this case's charges, the mean error was +0.3, with a standard deviation of 1.5. For the 23 with this ion, the mean error was +0.3, with a standard deviation of 2.7. Too few have this ligand to give an error for those.", "scatter": "Independent searches of one solute's outer waters scatter by about 6 kJ/mol, which here is a standard deviation of about 1.4 in the value.", "log₁₀ K of binding": {"ωB97M-V": 0.8, "PBE0-D3(BJ)": 2.5, "r²SCAN-D4": 1.5}, "agreement": "The 3 methods agree in sign, and span 1.7. They share the structures and the model of the water, whose errors aren't in that spread."}, {"model": "with no outer waters", "equation": "[Ag(H₂O)₅]⁺ + NH₂OH ⇌ [Ag(NH₂OH)(H₂O)₃]⁺ + 2 H₂O", "known_error": "Against 553 binding constants that were measured, or follow from measured constants, ωB97M-V's values with no outer waters were 9.3 powers of ten off on average (185% of their mean size), with a mean error of +9.3. The other methods' average misses were: PBE0-D3(BJ) 10.0, r²SCAN-D4 10.1, LC-ωPBE-D3(BJ) 10.4, CCSD(T) 9.1 (on 188). Between like-charged cases that differ only in the ion or the ligand, the 2741 changes were off by 121% of their measured mean size, and 93% of the 1754 of a power of ten or more had the right sign. Within one oxidation state, the 2708 changes were off by 120% of their measured mean size, and 93% of the 1736 of a power of ten or more had the right sign. The check of ωB97M-V, whose marks were 2 powers of ten, 50% and 85%, was missed. For the 270 with a ligand that we class, like this one, as binding by one donor, the mean error was +6.9, with a standard deviation of 5.1. For the 8 with this case's charges, the mean error was +3.2, with a standard deviation of 1.3. For the 23 with this ion, the mean error was +4.9, with a standard deviation of 3.1. Too few have this ligand to give an error for those.", "log₁₀ K of binding": {"ωB97M-V": 4.7, "PBE0-D3(BJ)": 6.2, "r²SCAN-D4": 5.7, "LC-ωPBE-D3(BJ)": 6.0, "CCSD(T)": 6.0}, "agreement": "The 5 methods agree in sign, and span 1.5, or 32% of ωB97M-V's value. They share the structures and the model of the water, whose errors aren't in that spread.", "in_another_continuum": {"ωB97M-V in C-PCM": 3.7}}], "free_energy's_parts_kJ_per_mol": {"ωB97M-V energy in a vacuum": -8.6, "ωB97M-V SMD solvation": -19.5, "B3LYP-D4 nuclear motion, with spin and symmetry": 1.1, "total with no outer waters": -27.0, "ωB97M-V change to the model with outer waters": 22.5, "total with 12 outer waters": -4.5}, "species": [{"species": "[Ag(H₂O)₅]⁺", "spin": "singlet", "coordination_number": 5, "shape": "trigonal bipyramidal", "bonds_to_the_centre": [{"donor": "H₂O", "B3LYP-D4_lengths_Å": [2.478, 2.481, 2.489, 2.504, 2.505], "ωB97M-V_bond_orders": [0.09, 0.09, 0.09, 0.09, 0.09]}], "ωB97M-V_charges_e": {"Ag": 0.76, "H₂O, on average": 0.05}, "most_positive_proton": {"on": "O", "ωB97M-V_charge_e": 0.422, "B3LYP-D4_bond_length_Å": 0.97}, "ωB97M-V_levels_eV": {"highest filled": -9.679, "lowest empty": 0.232}, "ωB97M-V_dipole_D": 1.98, "ωB97M-V_SMD_solvation_energy_kJ_per_mol": -294.4, "CCSD_T1_diagnostic": 0.0101, "B3LYP-D4_zero_point_energy_kJ_per_mol": 302.8, "B3LYP-D4_symmetric_stretch_of_the_bonds_to_the_centre_cm⁻¹": 212, "symmetry_number": 6, "searched": {"relaxations by the learned potential": 264, "constitutions ranked by DFT": 9, "forms that DFT began to relax": 9}, "other_forms": [{"form": "[Ag(H₂O)₄]⁺", "spin": "singlet", "shape": "tetrahedral", "donors": {"H₂O": 4}, "free_energy_above_it_with_no_outer_waters_kJ_per_mol": {"ωB97M-V": -2.3, "PBE0-D3(BJ)": -3.1, "r²SCAN-D4": 1.9, "LC-ωPBE-D3(BJ)": -5.5}}, {"form": "[Ag(H₂O)₃]⁺", "spin": "singlet", "shape": "trigonal planar", "donors": {"H₂O": 3}, "free_energy_above_it_with_no_outer_waters_kJ_per_mol": {"ωB97M-V": -5.5, "PBE0-D3(BJ)": -7.2, "r²SCAN-D4": 1.0, "LC-ωPBE-D3(BJ)": -11.2}}, {"form": "[Ag(H₂O)₂]⁺", "spin": "singlet", "shape": "linear", "donors": {"H₂O": 2}, "free_energy_above_it_with_no_outer_waters_kJ_per_mol": {"ωB97M-V": -3.4, "PBE0-D3(BJ)": -7.4, "r²SCAN-D4": 3.2, "LC-ωPBE-D3(BJ)": -12.3}}], "forms_compared_with_outer_waters": {"about": "Each is from its own search, and as DFT left it. Their free energies are by ωB97M-V and the learned potential's vibrations, and are unsure by about 10 kJ/mol. ", "forms": [{"form": "[Ag(H₂O)₄]⁺", "spin": "singlet", "shape": "tetrahedral", "donors": {"H₂O": 4}, "free_energy_kJ_per_mol": 0}, {"form": "[Ag(H₂O)₃]⁺", "spin": "singlet", "shape": "T-shaped", "donors": {"H₂O": 3}, "free_energy_kJ_per_mol": 24}]}, "its_clusters_with_outer_waters": [{"its_form_in_this_cluster": {"form": "[Ag(H₂O)₄]⁺", "spin": "singlet", "shape": "tetrahedral", "donors": {"H₂O": 4}}, "hydrogen_bonds_given_to_the_outer_waters": 8, "hydrogen_bonds_taken_from_them": 4, "ωB97M-V_charge_on_them_e": 0.33, "B3LYP-D4_bonds_to_the_centre_Å": {"H₂O": [2.318, 2.388, 2.488, 2.581]}, "ωB97M-V_chemical_potential_less_that_with_no_outer_waters_kJ_per_mol": -4.4}, {"hydrogen_bonds_given_to_the_outer_waters": 10, "hydrogen_bonds_taken_from_them": 5, "ωB97M-V_charge_on_them_e": 0.33, "B3LYP-D4_bonds_to_the_centre_Å": {"H₂O": [2.447, 2.479, 2.513, 2.534, 2.548]}, "ωB97M-V_chemical_potential_less_that_with_no_outer_waters_kJ_per_mol": -2.5}]}, {"species": "NH₂OH", "spin": "singlet", "the_ligands'_movable_protons_are_on": {"O on N": 1}, "most_positive_proton": {"on": "O", "ωB97M-V_charge_e": 0.421, "B3LYP-D4_bond_length_Å": 0.969}, "ωB97M-V_most_negative_donor's_charge_e": -0.55, "ωB97M-V_levels_eV": {"highest filled": -10.035, "lowest empty": 1.509}, "ωB97M-V_dipole_D": 0.78, "ωB97M-V_SMD_solvation_energy_kJ_per_mol": -21.9, "CCSD_T1_diagnostic": 0.0104, "B3LYP-D4_zero_point_energy_kJ_per_mol": 104.1, "symmetry_number": 1, "searched": {"relaxations by the learned potential": 132, "constitutions ranked by DFT": 2, "forms that DFT began to relax": 3}, "its_clusters_with_outer_waters": [{"hydrogen_bonds_given_to_the_outer_waters": 2, "hydrogen_bonds_taken_from_them": 2, "ωB97M-V_charge_on_them_e": -0.06, "ωB97M-V_chemical_potential_less_that_with_no_outer_waters_kJ_per_mol": 6.5}, {"hydrogen_bonds_given_to_the_outer_waters": 2, "hydrogen_bonds_taken_from_them": 2, "ωB97M-V_charge_on_them_e": -0.05, "ωB97M-V_chemical_potential_less_that_with_no_outer_waters_kJ_per_mol": 9.8}, {"hydrogen_bonds_given_to_the_outer_waters": 1, "hydrogen_bonds_taken_from_them": 2, "ωB97M-V_charge_on_them_e": -0.06, "ωB97M-V_chemical_potential_less_that_with_no_outer_waters_kJ_per_mol": 15.2}]}, {"species": "[Ag(NH₂OH)(H₂O)₃]⁺", "spin": "singlet", "coordination_number": 4, "shape": "irregular, and nearest to seesaw", "opposite_each_other": ["H₂O and amine N of NH₂OH"], "bonds_to_the_centre": [{"donor": "amine N of NH₂OH", "B3LYP-D4_lengths_Å": [2.227], "ωB97M-V_bond_orders": [0.24]}, {"donor": "H₂O", "B3LYP-D4_lengths_Å": [2.311, 2.498, 2.803], "ωB97M-V_bond_orders": [0.13, 0.07, 0.04]}], "ωB97M-V_charges_e": {"Ag": 0.73, "NH₂OH": 0.06, "H₂O, on average": 0.07}, "the_ligands'_movable_protons_are_on": {"O on N": 1}, "most_positive_proton": {"on": "O", "ωB97M-V_charge_e": 0.43, "B3LYP-D4_bond_length_Å": 0.971}, "ωB97M-V_levels_eV": {"highest filled": -9.709, "lowest empty": 0.381}, "ωB97M-V_dipole_D": 3.4, "ωB97M-V_SMD_solvation_energy_kJ_per_mol": -274.1, "CCSD_T1_diagnostic": 0.0111, "B3LYP-D4_zero_point_energy_kJ_per_mol": 296.0, "symmetry_number": 1, "searched": {"relaxations by the learned potential": 528, "constitutions ranked by DFT": 43, "forms that DFT began to relax": 11}, "other_forms": [{"form": "[Ag(NH₂OH)(H₂O)₂]⁺", "spin": "singlet", "shape": "T-shaped", "donors": {"amine N of NH₂OH": 1, "H₂O": 2}, "the_ligands'_movable_protons_are_on": {"O on N": 1}, "free_energy_above_it_with_no_outer_waters_kJ_per_mol": {"ωB97M-V": -0.6, "PBE0-D3(BJ)": -4.0, "r²SCAN-D4": -0.9, "LC-ωPBE-D3(BJ)": -4.2}}, {"form": "[Ag(NH₂OH)(H₂O)]⁺", "spin": "singlet", "shape": "linear", "donors": {"amine N of NH₂OH": 1, "H₂O": 1}, "the_ligands'_movable_protons_are_on": {"O on N": 1}, "free_energy_above_it_with_no_outer_waters_kJ_per_mol": {"ωB97M-V": -3.3, "PBE0-D3(BJ)": -6.1, "r²SCAN-D4": 0.0, "LC-ωPBE-D3(BJ)": -9.5}}], "B3LYP-D4_harmonic_wavenumbers_cm⁻¹": "10 16 21 46 48 56 70 73 141 163 171 226 248 271 274 286 346 370 396 484 523 731 994 1202 1324 1502 1573 1574 1576 1616 3363 3459 3528 3758 3762 3764 3833 3842 3845", "B3LYP-D4_atoms_Å": "Ag 0.000 0.000 0.000; N -1.330 0.842 1.575; O -0.666 1.502 2.645; H -1.993 1.519 1.184; H -1.893 0.100 2.002; O 1.313 -2.104 0.297; O 0.843 -0.166 -2.145; O 1.851 1.254 1.691; H 0.292 1.470 2.402; H 1.047 -2.757 -0.371; H 1.104 -2.527 1.145; H 1.810 -0.242 -2.127; H 0.666 0.625 -2.680; H 2.327 2.072 1.478; H 2.484 0.712 2.186", "forms_compared_with_outer_waters": {"about": "Each is from its own search, and as DFT left it. Their free energies are by ωB97M-V and the learned potential's vibrations, and are unsure by about 10 kJ/mol. ", "forms": [{"form": "[Ag(NH₂OH)(H₂O)₂]⁺", "spin": "singlet", "shape": "trigonal planar", "donors": {"amine N of NH₂OH": 1, "H₂O": 2}, "the_ligands'_movable_protons_are_on": {"O on N": 1}, "free_energy_kJ_per_mol": 0}, {"form": "[Ag(NH₂OH)(H₂O)]⁺", "spin": "singlet", "shape": "linear", "donors": {"amine N of NH₂OH": 1, "H₂O": 1}, "the_ligands'_movable_protons_are_on": {"O on N": 1}, "free_energy_kJ_per_mol": 24}]}, "its_clusters_with_outer_waters": [{"its_form_in_this_cluster": {"form": "[Ag(NH₂OH)(H₂O)₂]⁺", "spin": "singlet", "shape": "trigonal planar", "donors": {"amine N of NH₂OH": 1, "H₂O": 2}, "the_ligands'_movable_protons_are_on": {"O on N": 1}}, "hydrogen_bonds_given_to_the_outer_waters": 6, "hydrogen_bonds_taken_from_them": 3, "ωB97M-V_charge_on_them_e": 0.28, "B3LYP-D4_bonds_to_the_centre_Å": {"amine N of NH₂OH": [2.214], "H₂O": [2.326, 2.389]}, "ωB97M-V_chemical_potential_less_that_with_no_outer_waters_kJ_per_mol": 11.5}], "the_first_cluster's_B3LYP-D4_atoms_Å": "Ag 0.000 0.000 0.000; N -0.973 1.047 1.692; O -0.080 1.677 2.610; H -1.603 1.775 1.319; H -1.537 0.409 2.258; O 1.426 -1.910 0.159; O 0.343 0.430 -2.260; O 2.150 2.100 1.277; H 0.750 1.872 2.080; H 1.319 -2.557 -0.585; H 1.066 -2.326 0.987; H 1.273 0.780 -2.252; H -0.258 1.200 -2.427; H 2.154 2.674 0.479; H 2.631 1.287 0.998; O -1.368 2.536 -2.425; H -0.806 3.353 -2.521; H -1.980 2.549 -3.177; O 1.206 -3.560 -1.994; H 1.057 -2.930 -2.741; H 0.416 -4.121 -1.973; O 3.489 -0.567 -4.271; H 3.581 -0.147 -5.140; H 2.593 -0.980 -4.276; O 2.358 3.535 -1.137; H 3.134 4.114 -1.087; H 2.661 2.731 -1.628; O 0.261 4.680 -2.464; H 1.062 4.306 -2.017; H 0.564 4.951 -3.344; O -2.510 2.986 0.089; H -3.469 2.872 0.026; H -2.173 2.808 -0.820; O 0.943 -1.621 -3.921; H 0.340 -1.748 -4.669; H 0.576 -0.863 -3.396; O 2.966 1.100 -2.152; H 3.266 0.573 -2.932; H 3.250 0.604 -1.348; O 1.042 -0.491 4.004; H 2.002 -0.364 3.954; H 0.664 0.306 3.567; O 3.440 -0.142 0.256; H 4.288 -0.487 0.573; H 2.803 -0.902 0.264; O 0.315 -2.706 2.483; H 0.571 -1.935 3.042; H -0.636 -2.562 2.277; O -2.364 -2.305 1.770; H -2.427 -1.614 1.092; H -2.922 -1.984 2.495"}], "notes_on_the_results": {"doubts": ["[Ag(H₂O)₅]⁺: It has an imaginary wavenumber of 127i cm⁻¹, which was counted as real, so it may not be a minimum."]}, "run_times": ["a search by a learned potential (OrbMol-v2, with a cheap continuum), with single points by B3LYP-D4 in C-PCM water in PySCF, 4 runs (3 to 15 atoms): 18 to 162 s each on 8 vCPUs (AMD EPYC).", "relaxation of the likeliest forms by B3LYP-D4 in C-PCM water, in PySCF, 3 runs (3 to 13 atoms): 17 to 245 s each on 4 vCPUs (AMD EPYC).", "a search by a learned potential (OrbMol-v2, with a cheap continuum), with single points and forces by B3LYP-D4 in C-PCM water in PySCF, 3 runs (15 to 16 atoms): 85 to 153 s each on 8 vCPUs (AMD EPYC, Intel Xeon).", "relaxation of the likeliest forms by B3LYP-D4 in C-PCM water, in PySCF, 5 runs (15 to 16 atoms): 109 to 326 s each on 8 vCPUs (AMD EPYC, Intel Xeon).", "vibrations by B3LYP-D4 in C-PCM water, in PySCF, 7 runs (3 to 13 atoms): 5 to 359 s each on 4 vCPUs (AMD EPYC, Intel Xeon).", "def2-TZVPD single points in PySCF, in four functionals in SMD water, and in ωB97M-V also in C-PCM and a vacuum, 12 runs (3 to 16 atoms): 11 to 251 s each on 4 vCPUs (AMD EPYC, Intel Xeon).", "vibrations by B3LYP-D4 in C-PCM water, in PySCF, 2 runs (15 to 16 atoms): 130 to 132 s each on 16 vCPUs (AMD EPYC).", "a search of outer waters by a learned potential (OrbMol-v2, with a cheap continuum), 9 runs (41 to 52 atoms): 557 to 919 s each on 32 vCPUs (AMD EPYC).", "relaxation with outer waters by B3LYP-D4 in C-PCM water, in PySCF, 9 runs (41 to 52 atoms): 406 to 963 s each on 16 vCPUs (AMD EPYC).", "def2-TZVPD single points in PySCF, in three functionals in SMD water, 6 runs (45 to 52 atoms): 553 to 937 s each on 16 vCPUs (AMD EPYC, Intel Xeon).", "vibrations with outer waters by B3LYP-D4 in C-PCM water, in PySCF, 9 runs (41 to 52 atoms): 809 to 1,834 s each on 32 vCPUs (AMD EPYC, Intel Xeon).", "def2-TZVPD single points in PySCF, in three functionals in SMD water, 3 runs (41 atoms): 702 to 901 s each on 8 vCPUs (AMD EPYC, Intel Xeon)."]}